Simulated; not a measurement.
{"formula": "C26H20N6O12", "space_group": "P-1", "property": "relaxed structure and formation energy", "method": {"name": "r²SCAN+rVV10", "program": "dft", "known_error": "On molecular and organic crystals with hydrogen in our tests, none with a Hubbard U, it put 14 formation energies 0.1 eV per atom below their measured enthalpies, and made volumes 5% too small, on average. Its competing phases and elements may have used any of our builds. Put on one zero, their energies agreed within 0.13 meV per atom in nine of ten, but about one magnetic run in fifty ended in another state."}, "notes": ["The hull is built from a list of measured and predicted phases of these elements, in the same method. Most of those were relaxed by a learned potential and then loosely by DFT, which in a few left the potential's cell as it was.", "The formation energy leaves out zero-point energy, which matters with so much hydrogen, and in our tests those of compounds rich in N–H bonds lay 0.06 to 0.19 eV per atom below their measured enthalpies.", "The cohesive energy is relative to free atoms, and not to free molecules.", "An organic compound can lie far above the hull and still keep, since its bonds change only over high barriers.", "The groups are judged by their atoms' distances, and leave out bonds to metals.", "A label such as C1 counts that element's sites, in the structure's order.", "The formation energy is relative to graphite, H₂ molecules, O₂ molecules and N₂ molecules.", "Our list of phases has no other structure of this formula, so none was compared.", "In a crystal of molecules, the gap in r²SCAN+rVV10 was typically 35 to 45% narrower than by G₀W₀ in our tests."], "values": {"formation_energy_eV_per_atom": -0.182, "energy_above_hull_meV_per_atom": 422, "cohesive_energy_eV_per_atom": 5.03, "band_gap_eV": 2.09, "gap_is_direct": true, "least_direct_gap_eV": 2.09, "density_g_per_cm3": 1.65, "volume_Å3_per_atom": 9.55, "magnetic_order": "none", "covalent_groups_of_non_metals_per_formula_unit": {"C12H14N2": 1, "C7H3N2O6": 2}, "dimensions_of_bonding": 0, "is_polar": false, "nearest_neighbours_Å": {"C–H": 1.08, "H–N": 1.08, "O–N": 1.22, "C–O": 1.24, "C–C": 1.38}, "neighbours": {"C1": "2 H at 1.09 Å (109° apart) and 2 C at 1.49 and 1.54 Å (C–C–C 110°)", "C2 and C12": "3 C at 1.40 to 1.53 Å", "C3, C4, C5, C6 and C7": "1 H at 1.08 Å and 2 C at 1.38 to 1.40 Å (C–C–C 119 to 120°)", "C8 and C10": "1 H at 1.08 Å, 1 N at 1.34 Å and 1 C at 1.38 Å (N–C–C 120°)", "C9 and C11": "2 C at 1.39 to 1.40 Å and 1 N at 1.46 to 1.47 Å", "C13": "2 O at 1.24 and 1.26 Å (129° apart) and 1 C at 1.53 Å", "H1, H2, H3, H4, H5, H6, H7, H8 and H9": "1 C at 1.08 to 1.09 Å", "H10": "1 N at 1.08 Å, facing 1 O at 1.50 Å (N–H···O 164°)", "O1 and O6": "1 C at 1.24 to 1.26 Å", "O2, O3, O4 and O5": "1 N at 1.22 to 1.23 Å", "N1 and N3": "2 O at 1.22 to 1.23 Å (123 to 124° apart) and 1 C at 1.46 to 1.47 Å", "N2": "1 H at 1.08 Å and 2 C at 1.34 Å (C–N–C 122°)"}, "lowest_mixture_of_other_formulas": [{"formula": "NH4HCO3", "space_group": "Pccn", "share_of_atoms": 0.625, "formation_energy_eV_per_atom": -0.965, "structure_is_from": "the Materials Project"}, {"formula": "C", "share_of_atoms": 0.344}, {"formula": "N2", "space_group": "P4_2/mnm", "share_of_atoms": 0.031, "formation_energy_eV_per_atom": -0.047, "structure_is_from": "the Materials Project"}], "energy_above_that_mixture_meV_per_atom": 422}, "structure": {"cell": {"a": 6.478, "b": 8.391, "c": 12.119, "alpha": 89.33, "beta": 77.73, "gamma": 72.01}, "sites": [["C", "2i", 0.0699, 0.06, 0.485], ["C", "2i", 0.0648, 0.7673, 0.4673], ["C", "2i", 0.1067, 0.7288, 0.351], ["C", "2i", 0.1555, 0.6419, 0.5359], ["C", "2i", 0.1799, 0.2452, 0.0658], ["C", "2i", 0.1985, 0.0765, 0.0735], ["C", "2i", 0.2259, 0.3082, 0.9606], ["C", "2i", 0.2279, 0.568, 0.3083], ["C", "2i", 0.2635, 0.9728, 0.9754], ["C", "2i", 0.2728, 0.4823, 0.4886], ["C", "2i", 0.2889, 0.2009, 0.864], ["C", "2i", 0.3113, 0.0297, 0.8665], ["C", "2i", 0.3709, 0.9159, 0.7593], ["H", "2i", 0.0419, 0.8249, 0.2956], ["H", "2i", 0.125, 0.0599, 0.3935], ["H", "2i", 0.1336, 0.6687, 0.6256], ["H", "2i", 0.1296, 0.3255, 0.1421], ["H", "2i", 0.16, 0.0262, 0.1551], ["H", "2i", 0.2163, 0.0159, 0.5219], ["H", "2i", 0.2179, 0.4384, 0.9512], ["H", "2i", 0.2668, 0.5291, 0.2194], ["H", "2i", 0.3411, 0.3781, 0.5376], ["H", "2i", 0.3781, 0.3214, 0.3412], ["O", "2i", 0.2125, 0.9101, 0.7195], ["O", "2i", 0.2648, 0.4314, 0.7559], ["O", "2i", 0.23, 0.7526, 0.0868], ["O", "2i", 0.3457, 0.6982, 0.9065], ["O", "2i", 0.4194, 0.1852, 0.6699], ["O", "2i", 0.4249, 0.16, 0.2752], ["N", "2i", 0.2813, 0.7953, 0.99], ["N", "2i", 0.3049, 0.4492, 0.3774], ["N", "2i", 0.3276, 0.2773, 0.7556]], "relaxed_in": "r²SCAN+rVV10", "before_relaxation": {"source": "a measured one from the Crystallography Open Database", "space_group": "P-1", "cell": {"a": 6.692, "b": 8.369, "c": 12.358, "alpha": 88.81, "beta": 76.32, "gamma": 72.19}, "sites": [["C", "2i", 0.0661, 0.0619, 0.4848], ["C", "2i", 0.0682, 0.765, 0.4669], ["C", "2i", 0.1067, 0.7261, 0.3532], ["C", "2i", 0.1587, 0.6396, 0.5332], ["C", "2i", 0.1878, 0.2389, 0.0653], ["C", "2i", 0.2056, 0.0701, 0.0732], ["C", "2i", 0.2273, 0.3049, 0.9616], ["C", "2i", 0.2273, 0.5659, 0.3102], ["C", "2i", 0.2642, 0.9689, 0.9759], ["C", "2i", 0.2755, 0.4803, 0.4856], ["C", "2i", 0.2844, 0.1992, 0.8668], ["C", "2i", 0.3071, 0.0277, 0.8685], ["C", "2i", 0.3647, 0.9152, 0.7617], ["H", "2i", 0.0501, 0.8096, 0.3057], ["H", "2i", 0.1124, 0.0638, 0.4027], ["H", "2i", 0.1402, 0.6635, 0.6104], ["H", "2i", 0.1485, 0.3095, 0.131], ["H", "2i", 0.1782, 0.0241, 0.1441], ["H", "2i", 0.1972, 0.0241, 0.5143], ["H", "2i", 0.2156, 0.4206, 0.9555], ["H", "2i", 0.2553, 0.5398, 0.2326], ["H", "2i", 0.3349, 0.3942, 0.5308], ["H", "2i", 0.369, 0.3421, 0.3443], ["O", "2i", 0.2144, 0.9137, 0.7212], ["O", "2i", 0.2393, 0.431, 0.7593], ["O", "2i", 0.2387, 0.7438, 0.0857], ["O", "2i", 0.3308, 0.695, 0.9076], ["O", "2i", 0.4254, 0.1895, 0.6752], ["O", "2i", 0.4354, 0.1638, 0.2712], ["N", "2i", 0.2794, 0.7895, 0.9903], ["N", "2i", 0.3059, 0.446, 0.3768], ["N", "2i", 0.3195, 0.278, 0.7591]]}}, "measured": ["Measured at 98 K: a = 6.692 Å, b = 8.369 Å, c = 12.358 Å, α = 88.81°, β = 76.32° and γ = 72.19° (Arman et al., Acta Crystallographica E, 2013; COD 2238738). The relaxed volume is 4.4% smaller. In the measured cell, the relaxed fractional coordinates put every atom within 0.19 Å of its measured place."], "notes_on_the_results": {"notes": ["DFT reaches this structure both by itself and after a learned potential has taken the relaxation's first steps. No distortion of lower symmetry was looked for, except any that an order of spins or orbitals brings, so the crystal may be unstable against one.", "The strongest bonds, judged by their lengths, form separate C₁₂H₁₄N₂ and C₇H₃O₆N₂ groups, and the shortest contact between those is H–O at 1.50 Å. Between atoms other than H it is O–N at 2.55 Å.", "No moments survive from a start with parallel spins.", "The band gap is direct, at the zone-boundary point k = (0, 0.5, 0). The valence bands are as high at the zone-boundary point k = (0, 0, 0.5), to within 0.01 eV. Here k is in the reciprocal axes of the conventional cell."]}, "run_times": {"relaxation_and_ground_state": ["The learned potential PET-MAD, first guess at the structure, which DFT may not use (64 atoms): 26 s on 4 vCPUs (Intel Xeon).", "r²SCAN+rVV10 single point, 2 runs (64 atoms, 18 k-points, spin-polarised): 14 to 31 s each on 16 vCPUs.", "r²SCAN+rVV10 relaxation, 5 runs (64 atoms): from 19 s (12 k-points, 10 steps) to 59 s (80 k-points, 2 steps) on 16 vCPUs, summing to 2.8 min.", "r²SCAN+rVV10 single point with band energies, 2 runs (64 atoms, 18 k-points): 10 s (bands at 24 k-points) and 58 s (bands at 53 k-points) on 16 vCPUs.", "Together these used 77 vCPU-minutes."]}}